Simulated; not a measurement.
{"formula": "Ti5Mn4Rh", "space_group": "P4/mmm", "property": "magnetic ground state among collinear orders", "method": {"name": "r²SCAN", "program": "dft", "known_error": "On metals of V to Ni other than oxides and halides in our tests, it told rightly whether a magnet has a net moment or is an antiferromagnet in 82 of 96, made strong magnets' net moments 14% too large on average, and gave moments to 13 of 22 that have no magnetic order. Its competing phases and elements may have used any of our builds. Put on one zero, their energies agreed within 0.13 meV per atom in nine of ten, but about one magnetic run in fifty ended in another state."}, "notes": ["The moments are spins alone, and a site's is that within a sphere whose radius is about 0.4 of its atom's shortest bond.", "A label such as Ti1 counts that element's sites, in the structure's order.", "Plain r²SCAN's moments in the antiferromagnetic metals that we tested were about right where the measured ones are large, but 1 to 2 μB too high where those are about 2 μB or less. Plain r²SCAN also gives moments, small or large, to many metals that have no magnetic order."], "caution": "Some of these results are doubtful; see the notes after them.", "values": {"magnetic_order": "antiferromagnetic", "kind_of_order_is_decided_in_this_method": false, "net_moment_μB_per_formula_unit": 0.0, "site_moments_μB": {"Ti1": [0.86, -0.86], "Ti2": [0.59, -0.59], "Ti3": [0.21, -0.21], "Mn1": [2.27, -2.27], "Mn2": [0.68, -0.68]}, "list_of_orders": [{"order": "the ground state's order (spins opposed in all of the Mn1–Ti1 pairs at 2.61 Å, none of the Mn1–Mn1 pairs at 3.01 Å and all at 12.14 Å)", "energy_meV_per_magnetic_atom": -2.2}, {"order": "spins opposed in all of the Mn1–Ti1 pairs at 2.61 Å, none of the Mn1–Mn1 pairs at 3.01 Å and none at 12.14 Å", "energy_meV_per_magnetic_atom": 0}, {"order": "spins opposed in 1/5 of the Mn1–Mn1 pairs at 3.01 Å and all at 12.14 Å (no moment on Ti)", "energy_meV_per_magnetic_atom": 36}]}, "structure": {"cell": {"a": 3.01, "c": 15.162}, "sites": [["Ti", "1a", 0, 0, 0], ["Ti", "2g", 0, 0, 0.204], ["Ti", "2g", 0, 0, 0.3931], ["Mn", "2h", 0.5, 0.5, 0.0998], ["Mn", "2h", 0.5, 0.5, 0.3001], ["Rh", "1d", 0.5, 0.5, 0.5]], "relaxed_in": "r²SCAN", "starting_structure": "a calculated one from the Open Quantum Materials Database"}, "ground_state": {"method": "r²SCAN", "program": "dft", "energy_above_hull_meV_per_atom": 4}, "notes_on_the_results": {"notes": ["By their coarse meshes of k-points, the list's energies can be several meV off.", "The magnetic order is undecided, since the lowest states are too close to rank with confidence. One of them has a net moment of 2.4 μB per formula unit, and the values are for another. Spins are parallel out to 6.02 Å, and opposed in all of the Mn2–Mn2 pairs at 6.06 Å and in none at 6.73 Å.", "This is the lowest state found from 38 collinear starts. The list's distances and energies, per Mn, are from rougher runs with fewer k-points, on the structure relaxed from parallel spins. With the full k-points, and relaxed only where that promised a gain, this state lies 1.8 meV per Mn below the state that parallel spins led to. Relaxing this order promised next to no gain, so its structure is the one to which the parallel start relaxed. Some spins of a parallel start turned over by themselves, so there is no relaxed parallel state to compare with. The list leaves out further states, from +83 up."]}}